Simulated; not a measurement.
{"series": "SiI2* → SiI* + I* on C54-TiSi₂(111)", "what_changes": "the layer that covers the face", "about": "These values are gathered from the members' own records, and the series may have further members that aren't given here. A pair of members is compared in the methods that have both. The methods disagree on it if two put it in opposite orders, each by more than any stated margin, and it's otherwise too close to tell if one is within that margin. Signs are counted likewise. A percentage is null where the mean size is within the margin. Agreement between methods doesn't show that they're right.", "quantities": [{"quantity": "the top above the free molecule, in eV", "methods_and_checks": ["Plane-wave PAW DFT. rev-vdW-DF2 made the structures and vibrations, from starts that learned potentials proposed, and r²SCAN+rVV10, optB88-vdW and RPBE are single points on those structures. optB88-vdW is close kin to rev-vdW-DF2, so their agreement shows little. RPBE has no dispersion, so it binds large fragments too weakly, to the slab and to each other. A star marks what is adsorbed. Energies are electronic, with no zero-point energy unless they say so. PET-MAD ran with D3 dispersion. A covered cell keeps its whole layer, and no barrier to getting through that is counted. Against 15 barriers of small molecules on Ru, Rh, Ir and NiAl, derived from measurements (three are those of functionals that match molecular beams, one of them RPBE), the mean absolute error was 0.41 eV (46% of the mean size) in rev-vdW-DF2, 0.50 (55%) in r²SCAN+rVV10, 0.35 (39%) in optB88-vdW and 0.16 (18%) in RPBE. On average rev-vdW-DF2 put the 7 from the gas 0.56 eV (77%) too low, the 5 splittings on the surface 0.29 eV (31%) too low and the 3 recombinations 0.28 eV (22%) too high. In rev-vdW-DF2, 29 differences between them of over 0.2 eV (0.87 on average) were 58% off, and 86% had the right sign. So rev-vdW-DF2 missed our pass mark (0.2 eV and 25%, with differences under 50% off and 85% right in sign). RPBE met it. Trends between faces are barely tested. No measured case had a halogen, a precursor or a large ligand, or was on Mo or a silicide. That check is of clean faces. Among spectators only two values were checked, water's binding among O on Ru and CO's barrier to burning among O on Rh (with 0.44 of a layer, against the measured 0.5), and the mean absolute error was 0.18 eV (20% of the mean size) in rev-vdW-DF2, 0.33 (37%) in r²SCAN+rVV10, 0.18 (21%) in optB88-vdW and 0.27 (30%) in RPBE. These are too few for a pass."], "members": [{"member": "none", "rev-vdW-DF2": -1.81, "r²SCAN+rVV10": -1.98, "optB88-vdW": -1.78, "RPBE": -1.0}, {"member": "Si*, 24 in the cell, or 17.6 a nm²", "note": "Its own record lists doubts. ", "r²SCAN+rVV10": -2.74, "optB88-vdW": -2.68, "RPBE": -1.57}]}]}